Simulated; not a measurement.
{"material": "amorphous Mg₀.₆Zr₀.₄O₁.₄ on monolayer MoS₂", "family": "amorphous insulators on monolayer channels", "design": {"channel": "MoS2", "host": "Mg", "guest": "Zr", "share": 0.4, "nitrogen": 0}, "what": "one periodic stack of amorphous Mg₀.₆Zr₀.₄O₁.₄ and monolayer MoS₂, with two interfaces", "formula": "Mg31Mo12Zr21H8O77S24", "method": "A stack is periodic, with one perfect trigonal prismatic sheet of 12 formula units between the two faces of a film of the insulator. The film was melted and quenched alone by the learned potential PET-MAD, with every mass set to 25 u, and four hydrogens on each face, which extra anions balance (two H₂O in an oxide). Restraints kept it within 21 Å, the anions apart, and each hydrogen on an anion near its face. That potential, with D3's dispersion, laid the sheet on the film and set the stack's height. Then r²SCAN+rVV10 relaxed its atoms for up to about eight steps at Γ, and r²SCAN at one other k-point lined up the sheet and the film's middle by the potentials at their atoms. The insulator's edges are medians over 6 cells of the glass alone, which PET-MAD quenched and r²SCAN relaxed. They are from PBE0 with 1/ε∞ of exact exchange, in one snapshot of PET-MAD's zero-point and 300 K vibrations. The sheet is cut from the 2H crystal, as r²SCAN+rVV10 relaxes that. Its edges are the free sheet's in HSE06, each moved as spin–orbit coupling moves r²SCAN's. The code is our DFT code, but for the crystal, the spin–orbit shifts and the glass's ε∞, which are VASP's.", "check_against_measurements": {"summary": "This method failed its check, against 20 barriers for holes by photoemission on MoS₂ and WS₂ of one or more layers. A change of insulator was 1.31 eV off (root mean square), where 0.5 was allowed and predicting no change gives 1.28. The values were 1.0 eV off, and the worst, one each of TiO₂ and ZnO, 2.5 eV. Three changes of channel on silica were 0.95 eV off, against 0.57. Six conduction edges by internal photoemission were from 0.4 eV too low to 1.4 eV too high. These figures are from before hydrogen was tethered to the anions in the melt. The channel's gap, which the barrier for electrons subtracts, is unchecked, as are the density, the permittivity and the bonds.", "properties": {}}, "caveats": ["The barriers rest on the dipoles of the film's faces, which the potential and the assumed amount of hydrogen set, and the standard errors leave that out. The potential feels no long-range field, and nothing keeps a film unpolarised. So a stack's barriers are for the film's middle, between faces whose own can differ by 2 eV. An insulator that is grown on a sheet may meet it quite differently, and its screening of the sheet's gap isn't included.", "A stack has a gap if r²SCAN gives it over 0.3 eV at its one k-point. The others are averaged in, and the mean is unsound if they are the majority.", "By our own rule, a cell is partly crystallised if its cations' strongest Bragg peak is over half a perfect crystal's. Glassy ones have 0.15 to 0.4 of it, and some lie between.", "The hybrid's gaps of these glasses can miss those of real films by about 2 eV either way. Silica's is 9.9 eV against a measured 8.9 (Afanas'ev and Stesmans, 2000).", "The quick quench leaves defects in some films, such as molecules of water, or silicon with under four anions."], "this_stack": {"electron_barrier_ev": 3.24, "hole_barrier_ev": 0.688, "r2scan_gap_at_one_k_point_ev": 1.337}, "mean_of_all_stacks": {"electron_barrier_ev": 2.899, "hole_barrier_ev": 1.03, "percent_with_a_gap": 100.0}, "partly_crystallised": false, "strongest_bragg_peak_of_the_cations": 0.191, "closest_pair_across_without_hydrogen": {"atoms": "S–Mg", "angstrom": 2.74}, "hydrogens_on_no_anion": 0, "quench_ps": 14.7, "structure_from_learned_potential": {"lattice_angstrom": [[11.0, 0.0, 0.0], [-5.5, 9.526, 0.0], [0.0, 0.0, 23.763]], "sites_fractional": [["Mo", 0.168, 0.6891, 0.0609], ["S", 0.8342, 0.3528, 0.9953], ["S", 0.8361, 0.3561, 0.127], ["Mo", 0.3353, 0.0209, 0.0637], ["S", 0.0017, 0.6894, 0.9958], ["S", 0.001, 0.6855, 0.1267], ["Mo", 0.1678, 0.1883, 0.064], ["S", 0.8359, 0.8549, 0.9977], ["S", 0.8331, 0.8525, 0.128], ["Mo", 0.335, 0.5237, 0.0613], ["S", 0.0021, 0.1866, 0.9976], ["S", 0.9997, 0.1879, 0.1281], ["Mo", 0.5018, 0.8553, 0.0617], ["S", 0.1677, 0.5215, 0.9956], ["S", 0.1681, 0.5245, 0.126], ["Mo", 0.5034, 0.3554, 0.0624], ["S", 0.1682, 0.0234, 0.9995], ["S", 0.1673, 0.0204, 0.1292], ["Mo", 0.6677, 0.6872, 0.0616], ["S", 0.3345, 0.3537, 0.9975], ["S", 0.3381, 0.359, 0.1269], ["Mo", 0.8342, 0.0202, 0.0629], ["S", 0.502, 0.6893, 0.9956], ["S", 0.5011, 0.6895, 0.1268], ["Mo", 0.6688, 0.1877, 0.0623], ["S", 0.3364, 0.8569, 0.9967], ["S", 0.3344, 0.8528, 0.1276], ["Mo", 0.8361, 0.5212, 0.0606], ["S", 0.5004, 0.1879, 0.9983], ["S", 0.5032, 0.1893, 0.1285], ["Mo", 0.001, 0.853, 0.0631], ["S", 0.6676, 0.5205, 0.9959], ["S", 0.6721, 0.5217, 0.1261], ["Mo", 0.0014, 0.3549, 0.0617], ["S", 0.6692, 0.0213, 0.9968], ["S", 0.6676, 0.0207, 0.1277], ["O", 0.7067, 0.0356, 0.6365], ["O", 0.7398, 0.9579, 0.7446], ["O", 0.6178, 0.2282, 0.4151], ["O", 0.8794, 0.3036, 0.4461], ["O", 0.6733, 0.2056, 0.7386], ["Mg", 0.1953, 0.9691, 0.5145], ["Zr", 0.7112, 0.2441, 0.8211], ["Zr", 0.5309, 0.9922, 0.5804], ["O", 0.7999, 0.1575, 0.3397], ["O", 0.5584, 0.1861, 0.6261], ["Mg", 0.3624, 0.4273, 0.2383], ["O", 0.271, 0.2312, 0.267], ["O", 0.1998, 0.1268, 0.4634], ["O", 0.616, 0.3683, 0.8277], ["O", 0.3627, 0.3291, 0.6245], ["O", 0.5628, 0.5746, 0.2392], ["Zr", 0.0103, 0.5953, 0.7717], ["Zr", 0.2637, 0.2949, 0.3544], ["Zr", 0.3871, 0.9066, 0.3622], ["O", 0.9667, 0.9069, 0.3637], ["O", 0.413, 0.3704, 0.4226], ["O", 0.8581, 0.0392, 0.434], ["O", 0.9526, 0.2215, 0.7702], ["O", 0.7433, 0.0725, 0.8486], ["Zr", 0.6168, 0.8436, 0.6787], ["O", 0.1732, 0.5523, 0.7751], ["Mg", 0.9598, 0.8457, 0.2812], ["O", 0.1439, 0.5786, 0.5234], ["O", 0.4425, 0.8382, 0.8056], ["Mg", 0.9612, 0.9639, 0.6251], ["Zr", 0.1639, 0.9676, 0.7409], ["O", 0.5369, 0.1111, 0.8754], ["Mg", 0.0053, 0.8677, 0.8552], ["O", 0.0092, 0.6855, 0.5901], ["O", 0.4529, 0.9027, 0.6838], ["O", 0.372, 0.782, 0.2883], ["Mg", 0.33, 0.6066, 0.5596], ["Zr", 0.8522, 0.1787, 0.6971], ["O", 0.1643, 0.3804, 0.2293], ["Mg", 0.0709, 0.1785, 0.252], ["O", 0.3338, 0.9787, 0.444], ["O", 0.1089, 0.517, 0.3185], ["Mg", 0.0052, 0.3716, 0.5091], ["Mg", 0.8973, 0.0427, 0.8045], ["Zr", 0.1666, 0.2661, 0.6055], ["Zr", 0.6775, 0.7998, 0.5503], ["O", 0.6404, 0.1543, 0.5249], ["Mg", 0.1739, 0.8514, 0.6305], ["Mg", 0.2505, 0.3382, 0.4743], ["O", 0.1947, 0.4686, 0.6161], ["Mg", 0.8362, 0.7666, 0.4212], ["O", 0.6023, 0.5889, 0.5645], ["Zr", 0.0442, 0.5249, 0.6189], ["O", 0.9111, 0.9886, 0.2644], ["O", 0.3933, 0.487, 0.3206], ["O", 0.6034, 0.9206, 0.5083], ["Mg", 0.141, 0.9519, 0.4038], ["O", 0.1793, 0.8071, 0.7773], ["Mg", 0.4476, 0.5269, 0.7573], ["Mg", 0.3618, 0.1514, 0.6053], ["Zr", 0.8344, 0.9861, 0.3442], ["O", 0.5706, 0.3535, 0.3085], ["O", 0.5625, 0.4431, 0.7262], ["O", 0.0036, 0.1513, 0.6585], ["Zr", 0.0086, 0.6273, 0.3321], ["Mg", 0.3136, 0.6078, 0.3267], ["Mg", 0.4769, 0.086, 0.7037], ["O", 0.7734, 0.5013, 0.5017], ["Zr", 0.5685, 0.5134, 0.4837], ["Zr", 0.7167, 0.5643, 0.7944], ["O", 0.2898, 0.0363, 0.6732], ["O", 0.8887, 0.3713, 0.5705], ["O", 0.4981, 0.7801, 0.5959], ["Zr", 0.3235, 0.7405, 0.7373], ["O", 0.8357, 0.6476, 0.3026], ["Mg", 0.4038, 0.1739, 0.2888], ["O", 0.9144, 0.677, 0.8255], ["O", 0.4964, 0.3008, 0.5178], ["Mg", 0.7936, 0.4356, 0.4241], ["Zr", 0.9776, 0.3345, 0.3672], ["O", 0.3067, 0.1352, 0.3634], ["O", 0.1746, 0.8189, 0.3572], ["Mg", 0.4296, 0.2836, 0.7862], ["Mg", 0.1394, 0.3652, 0.7859], ["O", 0.916, 0.3856, 0.6827], ["Mg", 0.986, 0.6541, 0.5038], ["O", 0.1478, 0.6801, 0.6812], ["O", 0.487, 0.0628, 0.3067], ["Mg", 0.0021, 0.056, 0.493], ["O", 0.071, 0.7598, 0.255], ["O", 0.8467, 0.4159, 0.3442], ["Zr", 0.6934, 0.3467, 0.5604], ["O", 0.3889, 0.5302, 0.4988], ["O", 0.7207, 0.4764, 0.6263], ["O", 0.6969, 0.5531, 0.4065], ["Mg", 0.548, 0.4877, 0.6381], ["O", 0.6725, 0.731, 0.4699], ["O", 0.053, 0.0092, 0.7938], ["Mg", 0.3613, 0.9534, 0.836], ["Mg", 0.7191, 0.3801, 0.6935], ["O", 0.4463, 0.6616, 0.7083], ["O", 0.1549, 0.0732, 0.5808], ["O", 0.0196, 0.862, 0.6776], ["Mg", 0.1956, 0.5961, 0.4416], ["O", 0.6807, 0.778, 0.3548], ["O", 0.8899, 0.4206, 0.819], ["O", 0.7437, 0.7805, 0.6428], ["O", 0.0912, 0.2609, 0.527], ["O", 0.0173, 0.839, 0.4736], ["O", 0.6092, 0.661, 0.8027], ["O", 0.8432, 0.5746, 0.7255], ["O", 0.1654, 0.3988, 0.414], ["O", 0.8733, 0.9446, 0.5526], ["O", 0.5834, 0.958, 0.3947], ["O", 0.8292, 0.8883, 0.8628], ["Zr", 0.6329, 0.5528, 0.3232], ["Mg", 0.5557, 0.7762, 0.4192], ["O", 0.0103, 0.5883, 0.4216], ["Mg", 0.862, 0.6769, 0.6488], ["O", 0.3292, 0.9522, 0.5696], ["Zr", 0.7063, 0.0963, 0.4511], ["O", 0.3596, 0.7109, 0.3975], ["Mg", 0.6648, 0.2357, 0.3309], ["Mg", 0.6266, 0.849, 0.8168], ["O", 0.1953, 0.9176, 0.8818], ["O", 0.3734, 0.0896, 0.7756], ["O", 0.3052, 0.3577, 0.7891], ["O", 0.0563, 0.2083, 0.3349], ["Zr", 0.4256, 0.1885, 0.4405], ["H", 0.1714, 0.8049, 0.2512], ["H", 0.4358, 0.8391, 0.2595], ["H", 0.6299, 0.6025, 0.2092], ["H", 0.1249, 0.438, 0.2397], ["H", 0.5093, 0.1633, 0.8996], ["H", 0.2164, 0.9477, 0.9202], ["H", 0.8112, 0.9026, 0.9011], ["H", 0.7172, 0.0591, 0.8878]]}, "structure_after_r2scan": {"lattice_angstrom": [[11.0, 0.0, 0.0], [-5.5, 9.526, 0.0], [0.0, 0.0, 23.763]], "sites_fractional": [["Mo", 0.1457, 0.6883, 0.0624], ["S", 0.8128, 0.3522, 0.9965], ["S", 0.8131, 0.3555, 0.1284], ["Mo", 0.3124, 0.0207, 0.0641], ["S", 0.9802, 0.69, 0.9963], ["S", 0.9779, 0.6848, 0.1284], ["Mo", 0.1457, 0.188, 0.0648], ["S", 0.8118, 0.8543, 0.9992], ["S", 0.8106, 0.8515, 0.1301], ["Mo", 0.3121, 0.522, 0.0628], ["S", 0.9794, 0.1863, 0.9985], ["S", 0.9787, 0.1883, 0.1301], ["Mo", 0.4793, 0.8546, 0.0635], ["S", 0.1453, 0.5209, 0.9968], ["S", 0.1459, 0.5231, 0.1283], ["Mo", 0.4802, 0.3541, 0.0623], ["S", 0.1445, 0.022, 0.9996], ["S", 0.145, 0.0196, 0.1304], ["Mo", 0.6448, 0.6863, 0.0631], ["S", 0.311, 0.3533, 0.9976], ["S", 0.317, 0.3575, 0.1281], ["Mo", 0.8124, 0.0205, 0.0647], ["S", 0.4792, 0.6885, 0.9972], ["S", 0.4782, 0.6875, 0.1289], ["Mo", 0.6462, 0.1873, 0.0631], ["S", 0.3141, 0.8557, 0.9977], ["S", 0.3115, 0.8532, 0.1294], ["Mo", 0.8137, 0.5208, 0.0612], ["S", 0.4783, 0.1863, 0.9979], ["S", 0.4801, 0.1884, 0.1292], ["Mo", 0.9783, 0.8531, 0.0641], ["S", 0.6457, 0.5212, 0.9961], ["S", 0.6488, 0.5191, 0.127], ["Mo", 0.9798, 0.3545, 0.0632], ["S", 0.6473, 0.0204, 0.9981], ["S", 0.6452, 0.0213, 0.1298], ["O", 0.7129, 0.0367, 0.6363], ["O", 0.7436, 0.9536, 0.7443], ["O", 0.6225, 0.2272, 0.4137], ["O", 0.8845, 0.3016, 0.4458], ["O", 0.6788, 0.2044, 0.7376], ["Mg", 0.1993, 0.9684, 0.5142], ["Zr", 0.717, 0.2396, 0.8199], ["Zr", 0.5367, 0.9918, 0.5792], ["O", 0.8064, 0.1585, 0.3386], ["O", 0.5641, 0.1842, 0.6248], ["Mg", 0.3668, 0.4269, 0.2396], ["O", 0.2758, 0.2302, 0.2653], ["O", 0.2058, 0.128, 0.463], ["O", 0.6204, 0.3631, 0.8281], ["O", 0.3696, 0.3295, 0.6247], ["O", 0.5641, 0.5812, 0.2395], ["Zr", 0.016, 0.5929, 0.7712], ["Zr", 0.2685, 0.2952, 0.3556], ["Zr", 0.3927, 0.9069, 0.3621], ["O", 0.9722, 0.9084, 0.3633], ["O", 0.4203, 0.3714, 0.4227], ["O", 0.863, 0.0388, 0.4328], ["O", 0.9522, 0.2178, 0.7713], ["O", 0.7395, 0.0618, 0.8479], ["Zr", 0.6226, 0.8438, 0.6775], ["O", 0.1785, 0.55, 0.7748], ["Mg", 0.9686, 0.8477, 0.282], ["O", 0.1477, 0.5765, 0.5236], ["O", 0.4439, 0.8361, 0.8065], ["Mg", 0.9661, 0.9647, 0.6249], ["Zr", 0.1703, 0.9653, 0.7396], ["O", 0.5424, 0.1121, 0.8765], ["Mg", 0.0164, 0.8673, 0.8535], ["O", 0.0156, 0.6835, 0.59], ["O", 0.4581, 0.901, 0.684], ["O", 0.3792, 0.7832, 0.287], ["Mg", 0.3365, 0.6068, 0.5596], ["Zr", 0.8572, 0.1795, 0.6965], ["O", 0.1673, 0.3801, 0.2256], ["Mg", 0.0763, 0.1781, 0.2527], ["O", 0.3407, 0.9795, 0.4427], ["O", 0.1151, 0.5152, 0.3157], ["Mg", 0.0078, 0.369, 0.5099], ["Mg", 0.9022, 0.0381, 0.8042], ["Zr", 0.1733, 0.2664, 0.6058], ["Zr", 0.6839, 0.7995, 0.5495], ["O", 0.647, 0.1533, 0.524], ["Mg", 0.1799, 0.8517, 0.6294], ["Mg", 0.2579, 0.3405, 0.4747], ["O", 0.2017, 0.4698, 0.6164], ["Mg", 0.8447, 0.7671, 0.4212], ["O", 0.6083, 0.5882, 0.5639], ["Zr", 0.0504, 0.525, 0.6193], ["O", 0.9154, 0.9879, 0.2632], ["O", 0.3961, 0.4854, 0.3211], ["O", 0.6062, 0.9162, 0.5061], ["Mg", 0.1468, 0.9516, 0.4028], ["O", 0.1841, 0.8054, 0.7784], ["Mg", 0.4559, 0.5279, 0.7593], ["Mg", 0.3683, 0.152, 0.6045], ["Zr", 0.8366, 0.9846, 0.344], ["O", 0.5749, 0.3552, 0.3069], ["O", 0.5699, 0.4435, 0.7275], ["O", 0.0103, 0.1537, 0.6591], ["Zr", 0.0149, 0.6254, 0.3307], ["Mg", 0.3203, 0.61, 0.3263], ["Mg", 0.4833, 0.0852, 0.7027], ["O", 0.7802, 0.499, 0.5013], ["Zr", 0.5759, 0.5134, 0.4832], ["Zr", 0.7236, 0.5615, 0.7965], ["O", 0.2968, 0.0359, 0.6722], ["O", 0.8938, 0.3681, 0.5722], ["O", 0.5053, 0.7804, 0.5955], ["Zr", 0.3285, 0.7393, 0.7372], ["O", 0.8426, 0.6484, 0.3021], ["Mg", 0.4083, 0.1742, 0.2891], ["O", 0.9213, 0.6735, 0.8274], ["O", 0.5026, 0.3002, 0.5176], ["Mg", 0.7993, 0.4339, 0.4234], ["Zr", 0.9837, 0.335, 0.3669], ["O", 0.311, 0.1353, 0.363], ["O", 0.1795, 0.8182, 0.3557], ["Mg", 0.4348, 0.2819, 0.7854], ["Mg", 0.1428, 0.3616, 0.7841], ["O", 0.9238, 0.3883, 0.6846], ["Mg", 0.9935, 0.6519, 0.5031], ["O", 0.153, 0.6802, 0.6821], ["O", 0.4916, 0.0624, 0.3056], ["Mg", 0.0074, 0.0605, 0.4926], ["O", 0.0797, 0.7629, 0.2528], ["O", 0.8523, 0.4152, 0.3428], ["Zr", 0.6992, 0.3452, 0.5606], ["O", 0.3961, 0.5336, 0.4978], ["O", 0.7261, 0.4756, 0.6264], ["O", 0.7044, 0.5523, 0.4057], ["Mg", 0.5544, 0.4887, 0.6382], ["O", 0.6814, 0.7304, 0.4695], ["O", 0.0603, 0.0084, 0.792], ["Mg", 0.3661, 0.9532, 0.8357], ["Mg", 0.7254, 0.3822, 0.6943], ["O", 0.4562, 0.6639, 0.7106], ["O", 0.1608, 0.0737, 0.5805], ["O", 0.0259, 0.8619, 0.6764], ["Mg", 0.2039, 0.5938, 0.4422], ["O", 0.6844, 0.7753, 0.3546], ["O", 0.8923, 0.4174, 0.8183], ["O", 0.7498, 0.7804, 0.6421], ["O", 0.0986, 0.2628, 0.5272], ["O", 0.024, 0.8357, 0.4724], ["O", 0.6175, 0.66, 0.8064], ["O", 0.849, 0.5765, 0.7263], ["O", 0.1724, 0.3979, 0.4135], ["O", 0.8789, 0.9477, 0.5522], ["O", 0.591, 0.9576, 0.3925], ["O", 0.8511, 0.8943, 0.8654], ["Zr", 0.64, 0.5551, 0.3239], ["Mg", 0.5606, 0.7769, 0.4208], ["O", 0.0184, 0.5834, 0.4195], ["Mg", 0.8675, 0.677, 0.649], ["O", 0.335, 0.9504, 0.5684], ["Zr", 0.7103, 0.0958, 0.4498], ["O", 0.3645, 0.7126, 0.3972], ["Mg", 0.6705, 0.2358, 0.3294], ["Mg", 0.6264, 0.8468, 0.8141], ["O", 0.2052, 0.9262, 0.8839], ["O", 0.3797, 0.0878, 0.7751], ["O", 0.3104, 0.3567, 0.7889], ["O", 0.0627, 0.2094, 0.3343], ["Zr", 0.4318, 0.189, 0.4402], ["H", 0.1809, 0.809, 0.2516], ["H", 0.4499, 0.8454, 0.2612], ["H", 0.6337, 0.6337, 0.2116], ["H", 0.1303, 0.4355, 0.2421], ["H", 0.514, 0.1739, 0.8932], ["H", 0.2344, 0.9906, 0.915], ["H", 0.8188, 0.8961, 0.9027], ["H", 0.7084, 0.0469, 0.8867]]}, "definitions": "The barrier for holes is the channel's valence edge less the insulator's, and that for electrons is the insulator's conduction edge less the channel's. By our own rule, the glass's valence edge passes over one filled level for every 20 anions, which in oxides usually puts it 0.2 to 0.7 eV under the highest, and with nitrogen can put it further. Its conduction edge passes over up to as many empty levels that are spread over fewer than ten atoms.", "run_times": ["r²SCAN and HSE06 on the channel in our DFT code, 2 runs (3 to 12 atoms): 8 to 30 s each on 16 vCPUs (AMD EPYC, Intel Xeon).", "melt, quench and vibrations of the glass with PET-MAD, 6 runs (113 atoms): 1,947 to 2,046 s each on 4 vCPUs (AMD EPYC).", "r²SCAN relaxation of the glass in our DFT code, 6 runs (113 atoms): 136 to 338 s each on 16 vCPUs (AMD EPYC, Intel Xeon).", "levels of the glass in our DFT code, once with HSE06 and twice with dielectric-dependent PBE0, 6 runs (113 atoms): 216 to 600 s each on 16 vCPUs (AMD EPYC, Intel Xeon).", "melt and quench of the film with PET-MAD, 16 runs (137 atoms): 1,889 to 3,010 s each on 4 vCPUs (AMD EPYC).", "relaxation of the sheet on the film with PET-MAD and D3, 16 runs (173 atoms): 485 to 681 s each on 4 vCPUs (AMD EPYC).", "r²SCAN+rVV10 relaxation of the stack in our DFT code, 16 runs (173 atoms): 61 to 144 s each on 16 vCPUs (AMD EPYC, Intel Xeon)."]}